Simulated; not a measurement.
{"formula": "AgInSiSe4", "space_group": "I-4", "property": "Raman spectrum", "method": {"name": "harmonic modes at Γ, from force constants by displacements in r²SCAN+rVV10, and Born charges and Raman tensors by perturbation theory in r²SCAN, with Placzek's formula for a powder's areas at 532 nm and 300 K, off resonance", "program": "The DFT code, with our own scripts for the modes, their symmetries and their areas", "known_error": "In our tests on 40 insulators, half of 110 measured Raman lines were met within 1.4%, and nine in ten within 7%; the line of largest area was the one that is measured strongest in 8 of 10 crystals (whose spectra we took from memory), and no efficiency was set against a measured one."}, "notes": ["Strongest means of largest area. Widths aren't calculated, and a narrow line may stand taller.", "Only a few kinds of bond are examined in naming a mode's motion, so it may also stretch others.", "Stability away from Γ wasn't calculated.", "The remaining notes are on the crystal's structure and ground state.", "r²SCAN+rVV10 puts Cu's and Ag's filled d levels too high, so such a compound's gap is typically 0.6 to 1.1 eV too narrow, and can close."], "caution": "Some of these results are doubtful; see the notes after them.", "values": {"lines_allowed_by_symmetry": 13, "strongest_line_cm-1": 134, "strongest_line_percent_of_area": 33, "strongest_line_efficiency_1e-9_per_cm_per_sr": 3000, "total_efficiency_1e-9_per_cm_per_sr": 8900, "lines": [{"frequency_cm-1": 46, "symmetry": "E", "area_percent_of_strongest": null, "kinetic_energy_and_motion": "Ag 45%, Se 37%, In 18%"}, {"frequency_cm-1": 64, "symmetry": "B", "area_percent_of_strongest": 2, "kinetic_energy_and_motion": "Ag 64%, In 16%, Se 16%"}, {"frequency_cm-1": 102, "symmetry": "B", "area_percent_of_strongest": 17, "kinetic_energy_and_motion": "Se 52%, In 39%"}, {"frequency_cm-1": 114, "symmetry": "E", "area_percent_of_strongest": 27, "kinetic_energy_and_motion": "Se 62%, In 23%; bends SiSe₄ groups"}, {"frequency_cm-1": 134, "symmetry": "A", "area_percent_of_strongest": 100, "kinetic_energy_and_motion": "Se 100%; turns SiSe₄ groups"}, {"frequency_cm-1": 142, "symmetry": "E", "area_percent_of_strongest": 14, "kinetic_energy_and_motion": "Se 65%, Ag 33%; stretches Ag–Se"}, {"frequency_cm-1": 174, "symmetry": "A", "area_percent_of_strongest": 99, "kinetic_energy_and_motion": "Se 100%; bends SiSe₄ groups"}, {"frequency_cm-1": 174, "symmetry": "B", "area_percent_of_strongest": 12, "kinetic_energy_and_motion": "Se 84%; bends SiSe₄ groups"}, {"frequency_cm-1": 194, "symmetry": "B", "area_percent_of_strongest": 8, "kinetic_energy_and_motion": "Se 77%, In 23%; bends SiSe₄ groups"}, {"frequency_cm-1": 212, "symmetry": "E", "area_percent_of_strongest": 2, "kinetic_energy_and_motion": "Se 62%, In 37%; stretches In–Se"}, {"frequency_cm-1": 219, "symmetry": "A", "area_percent_of_strongest": 15, "kinetic_energy_and_motion": "Se 100%; stretches Si–Se symmetrically"}, {"frequency_cm-1": 398, "symmetry": "E", "area_percent_of_strongest": 2, "kinetic_energy_and_motion": "Si 83%, Se 17%; stretches Si–Se antisymmetrically"}, {"frequency_cm-1": 415, "symmetry": "B", "area_percent_of_strongest": "<1", "kinetic_energy_and_motion": "Si 84%, Se 15%; stretches Si–Se antisymmetrically"}], "optical_modes_by_where_symmetry_allows_them": {"Raman": "3A", "Raman and infrared": "5B + 5E"}, "mean_electronic_permittivity": 7.1}, "structure": {"cell": {"a": 5.755, "c": 10.716}, "sites": [["Ag", "2a", 0, 0, 0], ["In", "2c", 0, 0.5, 0.25], ["Si", "2b", 0, 0, 0.5], ["Se", "8g", 0.1952, 0.2497, 0.6287]], "relaxed_in": "r²SCAN+rVV10", "starting_structure": "a calculated one, made by putting other elements into a structure from the Materials Project or the Crystallography Open Database and relaxing it with the learned potential PET-OMat"}, "ground_state": {"method": "r²SCAN+rVV10", "program": "dft", "energy_above_hull_meV_per_atom": 0, "magnetic_order": "none"}, "notes_on_the_results": {"notes": ["Its lines under 50 cm⁻¹ aren't counted among the strongest, in the shares or in the efficiencies. They lie close to the laser's own line, and their areas go nearly as the inverse square of an unsure frequency. As calculated, and in percent of the strongest line above 50 cm⁻¹, the area is 23 at 46 cm⁻¹.", "The line at 174 cm⁻¹ is 99% as strong as the strongest, so a small error could make them change places.", "In the vibration at 134 cm⁻¹, with the largest move of an atom taken as 0.1 Å, the first-order changes of length include +0.02 Å for Si–Se (2.29 Å long), +0.05 Å for In–Se (2.61 Å long) and +0.06 Å for Ag–Se (2.66 Å long).", "With a least direct gap of only 1.74 eV in r²SCAN+rVV10, the Raman strengths are rough, and in our test a gap of 1.2 eV gave ZnO the wrong strongest line. They grow fast as a gap narrows, so any error in the gap shows in them, and a laser of 2.33 eV that is near the real gap, or above it, gives other strengths, by resonance.", "Polar modes are given at their transverse frequencies, with only the Raman area that is scattered within about 15 cm⁻¹ of those. Their longitudinal and oblique waves scatter at other frequencies, up to 433 cm⁻¹, and are left out of the lines, the total and the shares."]}, "run_times": {"this_property": ["r²SCAN+rVV10 finite-difference Γ-point phonons with their ground state (7 atoms, 5×5×5 k-mesh): 4.9 min on 4 vCPUs (Intel Xeon Platinum 8259CL).", "r²SCAN DFPT permittivity and Born charges with their ground state (7 atoms, 5×5×5 k-mesh, further k-points of its own for the field's response): 13 s on 16 vCPUs (AMD EPYC).", "r²SCAN DFPT Raman tensors and χ⁽²⁾ with their ground state (7 atoms, 4×4×4 k-mesh, 7×7×7 k-mesh for the density and further k-points of its own for the field's response): 3.3 min on 16 vCPUs (AMD EPYC).", "Together these used 75 vCPU-minutes."]}}